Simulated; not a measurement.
{"material": "amorphous Zr₀.₆Mg₀.₄O₁.₆ on Si", "family": "amorphous insulators on silicon, germanium and other cubic channels", "design": {"channel": "Si", "host": "Zr", "guest": "Mg", "share": 0.4, "nitrogen": 0}, "what": "one periodic stack of amorphous Zr₀.₆Mg₀.₄O₁.₆ and Si(001), with two interfaces", "formula": "Mg18Zr27O88Si88", "method": "A stack is periodic, with two abrupt interfaces on Si(001), and has no native oxide, interlayer, hydrogen or fixed charge. The insulator has just enough extra anions to take the electrons of the faces' cut bonds. The insulator was melted and quenched between the faces by the learned potential PET-MAD, with every mass set to 25 u, under restraints that keep the channel whole, its back bonds free of anions, the anions apart and the film unpolarised. Then r²SCAN relaxed it for up to about eight steps at one k-point, with the channel's inner planes held, and lined up the two sides by the potentials at their atoms. The insulator's edges are medians over 6 cells of the glass alone, which PET-MAD quenched and r²SCAN relaxed. They are from PBE0 with 1/ε∞ of exact exchange, in one snapshot of PET-MAD's zero-point and 300 K vibrations. The channel's edges are HSE06's at r²SCAN's lattice, with the valence edge raised as spin–orbit coupling raises r²SCAN's. The code is our DFT code, but for the channel's lattice and spin–orbit shift and the glass's ε∞, which are VASP's.", "check_against_measurements": {"summary": "This method failed its check, against internal photoemission from one group on 12 channels and photoemission from seven groups on silicon. Between channels, a change in the insulator's conduction edge over the channel's valence edge was 0.68 eV off (root mean square), where 0.5 was allowed and predicting no change gives 0.70. A change of insulator was 0.69 eV off for electrons, against 0.64, and 0.87 for holes, against 0.92. Without silica, both were about twice as far off as predicting no change. Against internal photoemission, the conduction edges of insulators other than silica lay 0.5 eV too low on silicon, on average, and 0.5 eV too high on germanium. Barriers for holes were 0.7 eV too high on average, and Al₂O₃'s and HfO₂'s on silicon 0.9 to 2.3 eV too high. Nine of the alloy channels weren't compared, SiGe among them. The channel's gap, which the barrier for electrons subtracts, is unchecked, as are the density, the permittivity and the bonds.", "properties": {}}, "caveats": ["The potential feels no long-range field, and it sets where the ions near the interface end up, and so the interface's dipole. Melting eight pairs again in r²SCAN moved their mean barriers by up to 0.7 eV, and the standard errors leave that out.", "A stack has a gap if r²SCAN gives it over 0.3 eV at its one k-point. The others are averaged in, and the mean is unsound if they are the majority.", "By our own rule, a cell is partly crystallised if its cations' strongest Bragg peak is over half a perfect crystal's. Glassy ones have 0.15 to 0.4 of it, and some lie between.", "The hybrid's gaps of these glasses can miss those of real films by about 2 eV either way. Silica's is 9.9 eV against a measured 8.9 (Afanas'ev and Stesmans, 2000)."], "why_null": "On silicon, melts by this potential put the conduction edges of Al₂O₃, AlN and ZrO₂ 0.9 to 1.7 eV below those from internal photoemission, so such melts' barriers are left null where the cations are mostly Al or mostly Zr.", "against_photoemission": "This very pair wasn't compared. In the check's ZrO₂ on Si, the insulator's conduction edge over the channel's valence edge is 0.57 eV below the median of 3 series of measurements (whose values span 1.0 eV), and the barrier for holes is 0.30 eV above the median of 3 series of measurements (whose values span 0.6 eV). This design may miss by another amount.", "this_stack": {"electron_barrier_ev": null, "hole_barrier_ev": null, "r2scan_gap_at_one_k_point_ev": 1.026}, "mean_of_all_stacks": {"electron_barrier_ev": null, "hole_barrier_ev": null, "percent_with_a_gap": 100.0}, "partly_crystallised": false, "strongest_bragg_peak_of_the_cations": 0.355, "mean_atom_of_the_channel_faces": {"bonds_to_insulator_anions": 2.0, "bonds_to_insulator_cations": 0.062, "bonds_along_the_face": 0.0, "share_with_under_four_bonds": 0.0}, "largest_force_left_ev_angstrom": 0.054, "quench_ps": 14.1, "structure_from_learned_potential": {"lattice_angstrom": [[10.88, 0.0, 0.0], [0.0, 10.88, 0.0], [0.0, 0.0, 30.255]], "sites_fractional": [["Si", 0.9976, 0.985, 0.4425], ["Si", 0.2532, 0.3043, 0.4537], ["Si", 0.0008, 0.5302, 0.4493], ["Si", 0.2123, 0.7314, 0.4483], ["Si", 0.5166, 0.0282, 0.4564], ["Si", 0.7229, 0.2379, 0.4594], ["Si", 0.488, 0.4797, 0.4551], ["Si", 0.7847, 0.7803, 0.4522], ["Si", 0.1181, 0.3927, 0.4036], ["Si", 0.3671, 0.1367, 0.412], ["Si", 0.1261, 0.8715, 0.3975], ["Si", 0.3775, 0.6272, 0.4107], ["Si", 0.6193, 0.369, 0.4068], ["Si", 0.8701, 0.1336, 0.4096], ["Si", 0.6281, 0.8859, 0.4106], ["Si", 0.8664, 0.6328, 0.4027], ["Si", 0.9991, 0.2522, 0.3618], ["Si", 0.2566, 0.0066, 0.3607], ["Si", 0.9963, 0.7473, 0.3567], ["Si", 0.2543, 0.5081, 0.3602], ["Si", 0.4955, 0.2469, 0.3611], ["Si", 0.7521, 0.0043, 0.3617], ["Si", 0.5027, 0.7538, 0.3641], ["Si", 0.7445, 0.4967, 0.361], ["Si", 0.125, 0.125, 0.3146], ["Si", 0.375, 0.375, 0.3146], ["Si", 0.125, 0.625, 0.3146], ["Si", 0.375, 0.875, 0.3146], ["Si", 0.625, 0.125, 0.3146], ["Si", 0.875, 0.375, 0.3146], ["Si", 0.625, 0.625, 0.3146], ["Si", 0.875, 0.875, 0.3146], ["Si", 0.0, 0.0, 0.2697], ["Si", 0.25, 0.25, 0.2697], ["Si", 0.0, 0.5, 0.2697], ["Si", 0.25, 0.75, 0.2697], ["Si", 0.5, 0.0, 0.2697], ["Si", 0.75, 0.25, 0.2697], ["Si", 0.5, 0.5, 0.2697], ["Si", 0.75, 0.75, 0.2697], ["Si", 0.125, 0.375, 0.2247], ["Si", 0.375, 0.125, 0.2247], ["Si", 0.125, 0.875, 0.2247], ["Si", 0.375, 0.625, 0.2247], ["Si", 0.625, 0.375, 0.2247], ["Si", 0.875, 0.125, 0.2247], ["Si", 0.625, 0.875, 0.2247], ["Si", 0.875, 0.625, 0.2247], ["Si", 0.0, 0.25, 0.1798], ["Si", 0.25, 0.0, 0.1798], ["Si", 0.0, 0.75, 0.1798], ["Si", 0.25, 0.5, 0.1798], ["Si", 0.5, 0.25, 0.1798], ["Si", 0.75, 0.0, 0.1798], ["Si", 0.5, 0.75, 0.1798], ["Si", 0.75, 0.5, 0.1798], ["Si", 0.125, 0.125, 0.1348], ["Si", 0.375, 0.375, 0.1348], ["Si", 0.125, 0.625, 0.1348], ["Si", 0.375, 0.875, 0.1348], ["Si", 0.625, 0.125, 0.1348], ["Si", 0.875, 0.375, 0.1348], ["Si", 0.625, 0.625, 0.1348], ["Si", 0.875, 0.875, 0.1348], ["Si", 0.0011, 0.9947, 0.0889], ["Si", 0.2548, 0.2482, 0.0906], ["Si", 0.0054, 0.4916, 0.0916], ["Si", 0.2575, 0.747, 0.0882], ["Si", 0.5077, 0.9867, 0.0903], ["Si", 0.7511, 0.2507, 0.0903], ["Si", 0.4987, 0.4998, 0.0879], ["Si", 0.7506, 0.7519, 0.0887], ["Si", 0.1317, 0.3729, 0.0448], ["Si", 0.3789, 0.1115, 0.0503], ["Si", 0.1307, 0.8687, 0.0436], ["Si", 0.3837, 0.6283, 0.0388], ["Si", 0.6246, 0.3699, 0.0443], ["Si", 0.8741, 0.1249, 0.0457], ["Si", 0.6267, 0.8695, 0.0385], ["Si", 0.8802, 0.6171, 0.0497], ["Si", 0.026, 0.2237, 0.0033], ["Si", 0.2388, 0.0176, 0.0015], ["Si", 0.02, 0.7183, 0.0045], ["Si", 0.2298, 0.5205, 0.9995], ["Si", 0.512, 0.2184, 0.0052], ["Si", 0.7288, 0.0285, 0.9985], ["Si", 0.5317, 0.7236, 0.9867], ["Si", 0.7436, 0.5115, 0.004], ["Zr", 0.155, 0.0505, 0.6842], ["Zr", 0.2799, 0.6256, 0.8055], ["Mg", 0.4487, 0.5906, 0.711], ["O", 0.2274, 0.9289, 0.8568], ["O", 0.2964, 0.0979, 0.559], ["O", 0.347, 0.7965, 0.5842], ["O", 0.1926, 0.2751, 0.7779], ["O", 0.4243, 0.7525, 0.8135], ["O", 0.1096, 0.1733, 0.6343], ["O", 0.2892, 0.4344, 0.8614], ["O", 0.1237, 0.1124, 0.9919], ["O", 0.4716, 0.6451, 0.6483], ["O", 0.1951, 0.7993, 0.7852], ["Mg", 0.343, 0.5203, 0.6319], ["Mg", 0.9147, 0.5553, 0.6077], ["Mg", 0.2365, 0.8097, 0.72], ["Zr", 0.7841, 0.2802, 0.8235], ["O", 0.1064, 0.6318, 0.4634], ["O", 0.9447, 0.9228, 0.8033], ["O", 0.5465, 0.439, 0.9238], ["Zr", 0.5014, 0.1684, 0.8154], ["O", 0.8044, 0.4663, 0.9568], ["Zr", 0.7798, 0.7689, 0.5666], ["O", 0.5775, 0.6018, 0.8528], ["Zr", 0.0732, 0.8334, 0.8393], ["O", 0.9679, 0.3343, 0.8077], ["O", 0.0421, 0.4512, 0.8773], ["O", 0.8717, 0.9285, 0.5566], ["Zr", 0.4658, 0.055, 0.711], ["O", 0.9403, 0.7015, 0.8557], ["O", 0.7177, 0.7219, 0.9037], ["O", 0.2872, 0.9838, 0.7367], ["O", 0.6437, 0.6144, 0.9832], ["O", 0.6698, 0.8103, 0.7979], ["Mg", 0.9596, 0.3341, 0.5255], ["Zr", 0.4652, 0.8329, 0.6353], ["Zr", 0.1488, 0.3245, 0.8399], ["O", 0.08, 0.0142, 0.4864], ["O", 0.9067, 0.871, 0.4648], ["O", 0.5725, 0.522, 0.495], ["O", 0.414, 0.4253, 0.6848], ["Zr", 0.8603, 0.8387, 0.911], ["O", 0.121, 0.6199, 0.9821], ["O", 0.7356, 0.9257, 0.8681], ["O", 0.0173, 0.1148, 0.7193], ["O", 0.6355, 0.807, 0.6062], ["Zr", 0.9564, 0.0494, 0.5971], ["O", 0.1259, 0.9155, 0.5716], ["O", 0.6717, 0.1228, 0.8376], ["O", 0.802, 0.1524, 0.7732], ["O", 0.2584, 0.8841, 0.6597], ["Mg", 0.0276, 0.2839, 0.7463], ["Zr", 0.0947, 0.5767, 0.7149], ["O", 0.1481, 0.3875, 0.7031], ["O", 0.9915, 0.1748, 0.5541], ["O", 0.777, 0.3092, 0.5021], ["O", 0.9283, 0.4923, 0.4941], ["O", 0.1607, 0.2878, 0.4953], ["O", 0.0169, 0.941, 0.652], ["O", 0.6089, 0.6038, 0.7397], ["O", 0.0711, 0.7551, 0.6948], ["O", 0.8672, 0.3165, 0.7115], ["Zr", 0.3451, 0.9261, 0.8019], ["O", 0.9383, 0.7666, 0.9638], ["O", 0.7545, 0.5847, 0.5796], ["O", 0.8558, 0.2087, 0.8823], ["O", 0.6835, 0.4609, 0.6656], ["O", 0.9581, 0.7263, 0.5942], ["O", 0.4541, 0.226, 0.7508], ["Zr", 0.3219, 0.3441, 0.736], ["Zr", 0.1273, 0.781, 0.6243], ["Zr", 0.9408, 0.5359, 0.8187], ["O", 0.3283, 0.1073, 0.8208], ["O", 0.4698, 0.9526, 0.8634], ["Zr", 0.8188, 0.1376, 0.7059], ["O", 0.4475, 0.2024, 0.8839], ["Zr", 0.3549, 0.1936, 0.6123], ["O", 0.7725, 0.4643, 0.7827], ["O", 0.191, 0.6792, 0.8599], ["O", 0.5054, 0.8628, 0.7015], ["O", 0.0029, 0.9432, 0.8919], ["O", 0.2207, 0.804, 0.4961], ["O", 0.7743, 0.6956, 0.6842], ["O", 0.4522, 0.9596, 0.4988], ["O", 0.2786, 0.6356, 0.7298], ["O", 0.2978, 0.9933, 0.9532], ["O", 0.4751, 0.0251, 0.6346], ["Mg", 0.6333, 0.1153, 0.6253], ["O", 0.4987, 0.7582, 0.9372], ["O", 0.3722, 0.3877, 0.4695], ["Mg", 0.9077, 0.3714, 0.9138], ["Zr", 0.8007, 0.511, 0.7121], ["O", 0.1245, 0.5217, 0.7895], ["Mg", 0.0249, 0.8661, 0.5203], ["Mg", 0.6538, 0.6194, 0.6361], ["O", 0.2705, 0.3623, 0.6096], ["Zr", 0.684, 0.5451, 0.908], ["O", 0.6265, 0.1608, 0.691], ["Mg", 0.1436, 0.1394, 0.5253], ["Mg", 0.7414, 0.5035, 0.5136], ["Zr", 0.5812, 0.8004, 0.859], ["Mg", 0.1708, 0.5539, 0.9035], ["O", 0.9938, 0.4117, 0.5853], ["O", 0.9817, 0.258, 0.9544], ["O", 0.9623, 0.5109, 0.6694], ["O", 0.7884, 0.9902, 0.9503], ["Zr", 0.7731, 0.9695, 0.7984], ["O", 0.5227, 0.256, 0.6124], ["O", 0.3184, 0.1678, 0.6809], ["Zr", 0.3205, 0.0566, 0.8911], ["O", 0.6216, 0.1289, 0.4735], ["O", 0.5962, 0.3364, 0.8186], ["O", 0.8002, 0.4552, 0.8662], ["Zr", 0.3945, 0.3603, 0.9146], ["Mg", 0.566, 0.3336, 0.6694], ["Zr", 0.0976, 0.3657, 0.6343], ["O", 0.7552, 0.7249, 0.5019], ["O", 0.4087, 0.2653, 0.971], ["Mg", 0.9018, 0.8277, 0.693], ["O", 0.9386, 0.6042, 0.7528], ["O", 0.1798, 0.5985, 0.6387], ["Zr", 0.3085, 0.9148, 0.5381], ["O", 0.6213, 0.1301, 0.9811], ["O", 0.4046, 0.4809, 0.7773], ["O", 0.7844, 0.9416, 0.7263], ["O", 0.2684, 0.4721, 0.9502], ["O", 0.1704, 0.1893, 0.8861], ["Mg", 0.0095, 0.1223, 0.9094], ["Zr", 0.5878, 0.5117, 0.7968], ["Mg", 0.6579, 0.786, 0.7306], ["O", 0.8123, 0.1038, 0.635], ["O", 0.5162, 0.0095, 0.775], ["Mg", 0.7188, 0.0884, 0.8988]]}, "structure_after_r2scan": {"lattice_angstrom": [[10.88, 0.0, 0.0], [0.0, 10.88, 0.0], [0.0, 0.0, 30.255]], "sites_fractional": [["Si", 0.9973, 0.9861, 0.4405], ["Si", 0.2552, 0.3051, 0.4518], ["Si", 0.0023, 0.5317, 0.448], ["Si", 0.2128, 0.7329, 0.4456], ["Si", 0.5171, 0.031, 0.4549], ["Si", 0.7234, 0.2396, 0.4569], ["Si", 0.4881, 0.4811, 0.4522], ["Si", 0.7842, 0.7811, 0.4507], ["Si", 0.1184, 0.3929, 0.4027], ["Si", 0.3663, 0.1371, 0.4117], ["Si", 0.1255, 0.8729, 0.396], ["Si", 0.3772, 0.6291, 0.4095], ["Si", 0.6194, 0.3698, 0.4053], ["Si", 0.8706, 0.1354, 0.4089], ["Si", 0.6271, 0.8866, 0.4102], ["Si", 0.8656, 0.6325, 0.4022], ["Si", 1.0, 0.2526, 0.361], ["Si", 0.2575, 0.0073, 0.36], ["Si", 0.9956, 0.7469, 0.3561], ["Si", 0.2543, 0.5086, 0.3595], ["Si", 0.4952, 0.2465, 0.3605], ["Si", 0.7525, 0.0041, 0.3614], ["Si", 0.5031, 0.7542, 0.3631], ["Si", 0.7447, 0.4965, 0.3602], ["Si", 0.125, 0.125, 0.3146], ["Si", 0.375, 0.375, 0.3146], ["Si", 0.125, 0.625, 0.3146], ["Si", 0.375, 0.875, 0.3146], ["Si", 0.625, 0.125, 0.3146], ["Si", 0.875, 0.375, 0.3146], ["Si", 0.625, 0.625, 0.3146], ["Si", 0.875, 0.875, 0.3146], ["Si", 0.0, 0.0, 0.2697], ["Si", 0.25, 0.25, 0.2697], ["Si", 0.0, 0.5, 0.2697], ["Si", 0.25, 0.75, 0.2697], ["Si", 0.5, 0.0, 0.2697], ["Si", 0.75, 0.25, 0.2697], ["Si", 0.5, 0.5, 0.2697], ["Si", 0.75, 0.75, 0.2697], ["Si", 0.125, 0.375, 0.2247], ["Si", 0.375, 0.125, 0.2247], ["Si", 0.125, 0.875, 0.2247], ["Si", 0.375, 0.625, 0.2247], ["Si", 0.625, 0.375, 0.2247], ["Si", 0.875, 0.125, 0.2247], ["Si", 0.625, 0.875, 0.2247], ["Si", 0.875, 0.625, 0.2247], ["Si", 0.0, 0.25, 0.1798], ["Si", 0.25, 0.0, 0.1798], ["Si", 0.0, 0.75, 0.1798], ["Si", 0.25, 0.5, 0.1798], ["Si", 0.5, 0.25, 0.1798], ["Si", 0.75, 0.0, 0.1798], ["Si", 0.5, 0.75, 0.1798], ["Si", 0.75, 0.5, 0.1798], ["Si", 0.125, 0.125, 0.1348], ["Si", 0.375, 0.375, 0.1348], ["Si", 0.125, 0.625, 0.1348], ["Si", 0.375, 0.875, 0.1348], ["Si", 0.625, 0.125, 0.1348], ["Si", 0.875, 0.375, 0.1348], ["Si", 0.625, 0.625, 0.1348], ["Si", 0.875, 0.875, 0.1348], ["Si", 0.0013, 0.9945, 0.0886], ["Si", 0.2545, 0.2481, 0.0904], ["Si", 0.0045, 0.4925, 0.0912], ["Si", 0.2565, 0.7474, 0.0878], ["Si", 0.5058, 0.988, 0.0896], ["Si", 0.7512, 0.2499, 0.0901], ["Si", 0.4989, 0.4993, 0.0878], ["Si", 0.7503, 0.7519, 0.0885], ["Si", 0.13, 0.3714, 0.0443], ["Si", 0.3766, 0.1124, 0.0488], ["Si", 0.13, 0.8691, 0.0424], ["Si", 0.3821, 0.6269, 0.0384], ["Si", 0.6238, 0.3686, 0.0439], ["Si", 0.8737, 0.1236, 0.045], ["Si", 0.6256, 0.8689, 0.0376], ["Si", 0.8792, 0.6179, 0.0487], ["Si", 0.0242, 0.2233, 0.0025], ["Si", 0.2363, 0.0186, 0.9997], ["Si", 0.0195, 0.7178, 0.0032], ["Si", 0.2284, 0.5183, 0.9992], ["Si", 0.5117, 0.2183, 0.0038], ["Si", 0.7282, 0.0278, 0.9978], ["Si", 0.5285, 0.7223, 0.9865], ["Si", 0.7416, 0.5108, 0.0038], ["Zr", 0.1521, 0.05, 0.6832], ["Zr", 0.2769, 0.6243, 0.8067], ["Mg", 0.4447, 0.5891, 0.7108], ["O", 0.2257, 0.9322, 0.855], ["O", 0.2917, 0.0972, 0.5581], ["O", 0.3519, 0.7975, 0.5817], ["O", 0.1901, 0.279, 0.7778], ["O", 0.4222, 0.7518, 0.812], ["O", 0.1058, 0.1732, 0.6329], ["O", 0.287, 0.442, 0.8586], ["O", 0.1209, 0.1123, 0.9879], ["O", 0.4686, 0.645, 0.6479], ["O", 0.1937, 0.7984, 0.7846], ["Mg", 0.3403, 0.5199, 0.6308], ["Mg", 0.9067, 0.5523, 0.6085], ["Mg", 0.2333, 0.8078, 0.7192], ["Zr", 0.782, 0.2822, 0.8227], ["O", 0.1079, 0.6335, 0.4615], ["O", 0.9454, 0.9198, 0.7999], ["O", 0.5413, 0.4417, 0.9194], ["Zr", 0.5004, 0.1676, 0.8138], ["O", 0.8006, 0.4668, 0.956], ["Zr", 0.777, 0.7688, 0.5662], ["O", 0.5789, 0.6057, 0.8517], ["Zr", 0.072, 0.836, 0.8385], ["O", 0.965, 0.3381, 0.807], ["O", 0.0383, 0.4561, 0.8771], ["O", 0.8719, 0.9268, 0.5558], ["Zr", 0.4629, 0.0547, 0.7096], ["O", 0.937, 0.7042, 0.8546], ["O", 0.7157, 0.7268, 0.903], ["O", 0.2847, 0.9824, 0.7352], ["O", 0.6408, 0.6122, 0.9821], ["O", 0.6684, 0.8121, 0.7962], ["Mg", 0.9571, 0.3349, 0.5244], ["Zr", 0.4615, 0.8327, 0.6342], ["Zr", 0.1452, 0.3321, 0.8393], ["O", 0.0801, 0.0146, 0.4846], ["O", 0.9061, 0.8726, 0.4626], ["O", 0.5739, 0.5241, 0.4919], ["O", 0.4116, 0.4241, 0.6836], ["Zr", 0.8597, 0.8408, 0.9102], ["O", 0.1199, 0.6179, 0.9805], ["O", 0.7367, 0.9273, 0.8657], ["O", 0.0158, 0.1166, 0.7177], ["O", 0.6339, 0.8077, 0.6061], ["Zr", 0.9552, 0.05, 0.5962], ["O", 0.1241, 0.9079, 0.5703], ["O", 0.6714, 0.125, 0.8365], ["O", 0.8047, 0.1523, 0.7725], ["O", 0.2562, 0.88, 0.6582], ["Mg", 0.0247, 0.2834, 0.7459], ["Zr", 0.0905, 0.5767, 0.7153], ["O", 0.1456, 0.388, 0.7025], ["O", 0.9885, 0.1727, 0.552], ["O", 0.7775, 0.3121, 0.4996], ["O", 0.9312, 0.494, 0.4932], ["O", 0.1624, 0.2895, 0.4934], ["O", 0.0155, 0.9407, 0.6511], ["O", 0.6065, 0.6022, 0.7385], ["O", 0.0678, 0.7533, 0.694], ["O", 0.8637, 0.3166, 0.7109], ["Zr", 0.3431, 0.9258, 0.8004], ["O", 0.9436, 0.7637, 0.9605], ["O", 0.7502, 0.5849, 0.5783], ["O", 0.8558, 0.211, 0.881], ["O", 0.6835, 0.4613, 0.664], ["O", 0.9507, 0.7251, 0.5968], ["O", 0.4509, 0.2252, 0.749], ["Zr", 0.3198, 0.3447, 0.7354], ["Zr", 0.1226, 0.7783, 0.6235], ["Zr", 0.9352, 0.539, 0.8188], ["O", 0.327, 0.1064, 0.8186], ["O", 0.4688, 0.9542, 0.8619], ["Zr", 0.816, 0.138, 0.7049], ["O", 0.4438, 0.2058, 0.8807], ["Zr", 0.3539, 0.1934, 0.6106], ["O", 0.7689, 0.4643, 0.7819], ["O", 0.1875, 0.6826, 0.8605], ["O", 0.504, 0.8642, 0.7004], ["O", 0.9999, 0.9479, 0.8897], ["O", 0.2276, 0.8054, 0.493], ["O", 0.7715, 0.6954, 0.6835], ["O", 0.4547, 0.964, 0.4981], ["O", 0.2745, 0.6336, 0.7291], ["O", 0.2961, 0.9944, 0.9512], ["O", 0.4725, 0.0252, 0.6332], ["Mg", 0.6313, 0.1144, 0.6241], ["O", 0.4963, 0.7534, 0.9363], ["O", 0.3737, 0.3887, 0.4674], ["Mg", 0.9036, 0.3735, 0.9133], ["Zr", 0.7978, 0.5109, 0.7118], ["O", 0.1199, 0.5252, 0.7898], ["Mg", 0.0214, 0.8693, 0.5187], ["Mg", 0.6504, 0.6208, 0.6358], ["O", 0.2676, 0.3612, 0.6087], ["Zr", 0.6802, 0.5498, 0.9088], ["O", 0.6244, 0.1609, 0.6895], ["Mg", 0.1423, 0.1417, 0.5232], ["Mg", 0.7418, 0.5077, 0.5114], ["Zr", 0.5811, 0.8024, 0.8576], ["Mg", 0.1596, 0.5636, 0.9063], ["O", 0.9886, 0.4094, 0.5854], ["O", 0.9789, 0.2615, 0.9538], ["O", 0.9596, 0.5103, 0.6696], ["O", 0.788, 0.9903, 0.9491], ["Zr", 0.7747, 0.97, 0.7971], ["O", 0.5213, 0.2559, 0.6107], ["O", 0.3155, 0.1657, 0.6788], ["Zr", 0.32, 0.0589, 0.8894], ["O", 0.6224, 0.1316, 0.4716], ["O", 0.5943, 0.3358, 0.8152], ["O", 0.796, 0.458, 0.8657], ["Zr", 0.3891, 0.3625, 0.9126], ["Mg", 0.5648, 0.3341, 0.6677], ["Zr", 0.0953, 0.3665, 0.6338], ["O", 0.7586, 0.7247, 0.5008], ["O", 0.413, 0.2646, 0.9677], ["Mg", 0.899, 0.827, 0.6921], ["O", 0.9337, 0.6052, 0.7525], ["O", 0.1767, 0.5969, 0.6365], ["Zr", 0.3093, 0.9149, 0.5361], ["O", 0.621, 0.129, 0.9799], ["O", 0.4028, 0.4812, 0.7758], ["O", 0.7831, 0.9432, 0.7248], ["O", 0.2655, 0.4714, 0.9491], ["O", 0.1708, 0.1946, 0.8845], ["Mg", 0.0117, 0.1254, 0.9096], ["Zr", 0.5853, 0.5135, 0.7963], ["Mg", 0.6546, 0.7861, 0.7295], ["O", 0.8107, 0.1033, 0.6335], ["O", 0.5145, 0.0091, 0.7733], ["Mg", 0.7205, 0.0893, 0.8976]]}, "definitions": "The barrier for holes is the channel's valence edge less the insulator's, and that for electrons is the insulator's conduction edge less the channel's. By our own rule, the glass's valence edge passes over one filled level for every 20 anions, which in oxides usually puts it 0.2 to 0.7 eV under the highest, and with nitrogen can put it further. Its conduction edge passes over up to as many empty levels that are spread over fewer than ten atoms.", "run_times": ["r²SCAN and HSE06 on the channel's crystal in our DFT code (8 atoms): 26 s on 16 vCPUs (Intel Xeon).", "melt, quench and vibrations of the glass with PET-MAD, 6 runs (104 atoms): 2,075 to 2,590 s each on 4 vCPUs (AMD EPYC).", "r²SCAN relaxation of the glass in our DFT code, 6 runs (104 atoms): 105 to 315 s each on 16 vCPUs (AMD EPYC, Intel Xeon).", "levels of the glass in our DFT code, once with HSE06 and twice with dielectric-dependent PBE0, 6 runs (104 atoms): 206 to 474 s each on 16 vCPUs (AMD EPYC, Intel Xeon).", "melt and quench of the insulator on the channel with PET-MAD, 10 runs (221 atoms): 810 to 1,587 s each on 16 vCPUs (AMD EPYC, Intel Xeon).", "r²SCAN relaxation of the stack in our DFT code, 10 runs (221 atoms): 81 to 308 s each on 16 vCPUs (AMD EPYC, Intel Xeon)."]}